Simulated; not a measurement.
{"series": "XPS shifts: pairs of H in oxygen vacancies in amorphous In₂O₃", "what_changes": "the site", "about": "These values are gathered from the members' own records, and the series may have further members that aren't given here. A pair of members is compared in the methods that have both. The methods disagree on it if two put it in opposite orders, each by more than any stated margin, and it's otherwise too close to tell if one is within that margin. Signs are counted likewise. A percentage is null where the mean size is within the margin. Agreement between methods doesn't show that they're right.", "quantities": [{"quantity": "the change from the perfect film in the mean initial-state shift of the O within 4 Å of the defect at charge 0, in eV", "methods_and_checks": ["Plane-wave PAW DFT in VASP 6.6.1, with the potentials In_d, Ga_d_GW, Zn, O and H, at 450 eV, in a periodic amorphous cell of about 72 metal atoms, made self-consistent at the one k-point (¼, ¼, ¼). Each run begins with a rough one in PBEsol, which in a charged cell gives a BRMIX warning, as it starts from neutral atoms. Every run is a single point at a structure that r²SCAN relaxed in our DFT code, in a cell that a learned potential had quenched. A defect's structure is a minimum from a search about one site. It needn't be the lowest there, nor its charge the stable one. The cell has one defect for about 100 O, and a uniform background cancels any charge. Its O are matched to the perfect film's by the least movement, which also names any vacant site, and a distance from the defect is from the nearest of that site and its H. r²SCAN and LAK are meta-GGAs, and HSE06 is a screened hybrid. A shift is a core electron's binding energy, as XPS sees it, less its element's mean in the perfect cell. An initial-state shift has no hole, and is that of the depth of r²SCAN's 1s level, for the metals too. A shift with the hole comes from the cost in total energy of taking an electron from one atom's O 1s, In 3d, Ga 2p or Zn 2p shell and out of the cell, while the valence electrons relax, without spin, and the atoms and the other core electrons are held. That cost less the 1s level's depth is set against its mean over eight O, or two atoms of that metal, drawn at random from the perfect cell, and the difference is added to the initial-state shift. A defect's cell is aligned with the perfect one on the levels of the half of the atoms that lie furthest from the defect. The atoms described are any hydroxyl's O, the nearest metal to any H on metal and, where electrons are trapped, the nearby metal or pair of metals whose spheres gain most s electrons in r²SCAN. Beside an H, those must also match the metals that hold the electrons in our DFT code. If that leaves no O or no metal, the most changed one is added, which is that within 4 Å whose 1s level the defect moves most, up or down. An initial-state shift can have the wrong sign beside a defect: in our first 450 or so defects, r²SCAN's hole added 0.4 to 1.0 eV at a hydroxyl, and took 0.3 to 1.0 eV from a metal with trapped electrons, 0.2 ± 0.1 from a hydride's metal and 0.1 ± 0.2 from an O beside a vacancy. Beside a charged defect that was alone, with no free carriers, the shifts would be roughly 0.2 eV higher for each positive charge and lower for each negative one, which can be 100% of them, and that isn't added. The few drawn atoms leave the zero of the shifts with a hole unsure by about 0.04 eV, or 8% of a shift of 0.5 eV. In five defects' cells, a cutoff of 600 eV or four k-points moved r²SCAN's shifts by at most 0.01 eV, or 2% of their mean size. Between gases, such shifts were within about 5% of those of PySCF with all electrons, though each metal had only two or three gases. No larger cell was tried, and no second code has repeated a film. Against hydroxyls' measured O 1s shifts in eight crystalline hydroxides and oxyhydroxides, r²SCAN's were 14% (0.16 eV) off on average, mostly too small, which passes our bar of 25%. LAK's and HSE06's were 12% off. In amorphous InGaZnO₄, ZnGa₂O₄ and ZnAl₂O₄, seven separations of O 1s from a metal's line, less the same in that metal's own oxide, were 92% (0.23 eV) off in r²SCAN, which misses that bar, though the sources themselves scatter by 0.1 to 0.3 eV. The shifts of metal–metal bonds in GaSe and InSe had the right sign and were 33% too small, but are too few for a test. No shift at a vacancy or a hydride was checked."], "members": [{"member": "cell 1, site 115", "note": "Its form leaves a lasting rearrangement of the film.", "r²SCAN": 0.06}, {"member": "cell 2, site 152", "note": "Its form relaxes to another structure in HSE06.", "r²SCAN": -0.05}, {"member": "cell 3, site 153", "r²SCAN": -0.11}, {"member": "cell 4, site 148", "r²SCAN": 0.05}, {"member": "cell 5, site 174", "r²SCAN": 0.0}, {"member": "cell 6, site 162", "r²SCAN": -0.08}, {"member": "cell 7, site 129", "r²SCAN": 0.0}]}, {"quantity": "the change from the perfect film in the number of the cell's O with an initial-state shift of over +0.8 eV at charge 0", "methods_and_checks": ["Plane-wave PAW DFT in VASP 6.6.1, with the potentials In_d, Ga_d_GW, Zn, O and H, at 450 eV, in a periodic amorphous cell of about 72 metal atoms, made self-consistent at the one k-point (¼, ¼, ¼). Each run begins with a rough one in PBEsol, which in a charged cell gives a BRMIX warning, as it starts from neutral atoms. Every run is a single point at a structure that r²SCAN relaxed in our DFT code, in a cell that a learned potential had quenched. A defect's structure is a minimum from a search about one site. It needn't be the lowest there, nor its charge the stable one. The cell has one defect for about 100 O, and a uniform background cancels any charge. Its O are matched to the perfect film's by the least movement, which also names any vacant site, and a distance from the defect is from the nearest of that site and its H. r²SCAN and LAK are meta-GGAs, and HSE06 is a screened hybrid. A shift is a core electron's binding energy, as XPS sees it, less its element's mean in the perfect cell. An initial-state shift has no hole, and is that of the depth of r²SCAN's 1s level, for the metals too. A shift with the hole comes from the cost in total energy of taking an electron from one atom's O 1s, In 3d, Ga 2p or Zn 2p shell and out of the cell, while the valence electrons relax, without spin, and the atoms and the other core electrons are held. That cost less the 1s level's depth is set against its mean over eight O, or two atoms of that metal, drawn at random from the perfect cell, and the difference is added to the initial-state shift. A defect's cell is aligned with the perfect one on the levels of the half of the atoms that lie furthest from the defect. The atoms described are any hydroxyl's O, the nearest metal to any H on metal and, where electrons are trapped, the nearby metal or pair of metals whose spheres gain most s electrons in r²SCAN. Beside an H, those must also match the metals that hold the electrons in our DFT code. If that leaves no O or no metal, the most changed one is added, which is that within 4 Å whose 1s level the defect moves most, up or down. An initial-state shift can have the wrong sign beside a defect: in our first 450 or so defects, r²SCAN's hole added 0.4 to 1.0 eV at a hydroxyl, and took 0.3 to 1.0 eV from a metal with trapped electrons, 0.2 ± 0.1 from a hydride's metal and 0.1 ± 0.2 from an O beside a vacancy. Beside a charged defect that was alone, with no free carriers, the shifts would be roughly 0.2 eV higher for each positive charge and lower for each negative one, which can be 100% of them, and that isn't added. The few drawn atoms leave the zero of the shifts with a hole unsure by about 0.04 eV, or 8% of a shift of 0.5 eV. In five defects' cells, a cutoff of 600 eV or four k-points moved r²SCAN's shifts by at most 0.01 eV, or 2% of their mean size. Between gases, such shifts were within about 5% of those of PySCF with all electrons, though each metal had only two or three gases. No larger cell was tried, and no second code has repeated a film. Against hydroxyls' measured O 1s shifts in eight crystalline hydroxides and oxyhydroxides, r²SCAN's were 14% (0.16 eV) off on average, mostly too small, which passes our bar of 25%. LAK's and HSE06's were 12% off. In amorphous InGaZnO₄, ZnGa₂O₄ and ZnAl₂O₄, seven separations of O 1s from a metal's line, less the same in that metal's own oxide, were 92% (0.23 eV) off in r²SCAN, which misses that bar, though the sources themselves scatter by 0.1 to 0.3 eV. The shifts of metal–metal bonds in GaSe and InSe had the right sign and were 33% too small, but are too few for a test. No shift at a vacancy or a hydride was checked."], "members": [{"member": "cell 1, site 115", "note": "Its form leaves a lasting rearrangement of the film.", "r²SCAN": 1.0}, {"member": "cell 2, site 152", "note": "Its form relaxes to another structure in HSE06.", "r²SCAN": 0.0}, {"member": "cell 3, site 153", "r²SCAN": 0.0}, {"member": "cell 4, site 148", "r²SCAN": 0.0}, {"member": "cell 5, site 174", "r²SCAN": 0.0}, {"member": "cell 6, site 162", "r²SCAN": 1.0}, {"member": "cell 7, site 129", "r²SCAN": -1.0}]}, {"quantity": "the change from the perfect film in the mean initial-state shift of the O other than a hydroxyl's within 4 Å of the defect at charge +2, in eV", "methods_and_checks": ["Plane-wave PAW DFT in VASP 6.6.1, with the potentials In_d, Ga_d_GW, Zn, O and H, at 450 eV, in a periodic amorphous cell of about 72 metal atoms, made self-consistent at the one k-point (¼, ¼, ¼). Each run begins with a rough one in PBEsol, which in a charged cell gives a BRMIX warning, as it starts from neutral atoms. Every run is a single point at a structure that r²SCAN relaxed in our DFT code, in a cell that a learned potential had quenched. A defect's structure is a minimum from a search about one site. It needn't be the lowest there, nor its charge the stable one. The cell has one defect for about 100 O, and a uniform background cancels any charge. Its O are matched to the perfect film's by the least movement, which also names any vacant site, and a distance from the defect is from the nearest of that site and its H. r²SCAN and LAK are meta-GGAs, and HSE06 is a screened hybrid. A shift is a core electron's binding energy, as XPS sees it, less its element's mean in the perfect cell. An initial-state shift has no hole, and is that of the depth of r²SCAN's 1s level, for the metals too. A shift with the hole comes from the cost in total energy of taking an electron from one atom's O 1s, In 3d, Ga 2p or Zn 2p shell and out of the cell, while the valence electrons relax, without spin, and the atoms and the other core electrons are held. That cost less the 1s level's depth is set against its mean over eight O, or two atoms of that metal, drawn at random from the perfect cell, and the difference is added to the initial-state shift. A defect's cell is aligned with the perfect one on the levels of the half of the atoms that lie furthest from the defect. The atoms described are any hydroxyl's O, the nearest metal to any H on metal and, where electrons are trapped, the nearby metal or pair of metals whose spheres gain most s electrons in r²SCAN. Beside an H, those must also match the metals that hold the electrons in our DFT code. If that leaves no O or no metal, the most changed one is added, which is that within 4 Å whose 1s level the defect moves most, up or down. An initial-state shift can have the wrong sign beside a defect: in our first 450 or so defects, r²SCAN's hole added 0.4 to 1.0 eV at a hydroxyl, and took 0.3 to 1.0 eV from a metal with trapped electrons, 0.2 ± 0.1 from a hydride's metal and 0.1 ± 0.2 from an O beside a vacancy. Beside a charged defect that was alone, with no free carriers, the shifts would be roughly 0.2 eV higher for each positive charge and lower for each negative one, which can be 100% of them, and that isn't added. The few drawn atoms leave the zero of the shifts with a hole unsure by about 0.04 eV, or 8% of a shift of 0.5 eV. In five defects' cells, a cutoff of 600 eV or four k-points moved r²SCAN's shifts by at most 0.01 eV, or 2% of their mean size. Between gases, such shifts were within about 5% of those of PySCF with all electrons, though each metal had only two or three gases. No larger cell was tried, and no second code has repeated a film. Against hydroxyls' measured O 1s shifts in eight crystalline hydroxides and oxyhydroxides, r²SCAN's were 14% (0.16 eV) off on average, mostly too small, which passes our bar of 25%. LAK's and HSE06's were 12% off. In amorphous InGaZnO₄, ZnGa₂O₄ and ZnAl₂O₄, seven separations of O 1s from a metal's line, less the same in that metal's own oxide, were 92% (0.23 eV) off in r²SCAN, which misses that bar, though the sources themselves scatter by 0.1 to 0.3 eV. The shifts of metal–metal bonds in GaSe and InSe had the right sign and were 33% too small, but are too few for a test. No shift at a vacancy or a hydride was checked."], "members": [{"member": "cell 1, site 115"}, {"member": "cell 2, site 152", "r²SCAN": 0.18}, {"member": "cell 3, site 153", "r²SCAN": 0.06}, {"member": "cell 4, site 148", "r²SCAN": 0.16}, {"member": "cell 5, site 174", "r²SCAN": 0.21}, {"member": "cell 6, site 162", "r²SCAN": 0.18}, {"member": "cell 7, site 129", "r²SCAN": 0.19}]}, {"quantity": "the change from the perfect film in the number of the cell's O other than a hydroxyl's with an initial-state shift of over +0.8 eV at charge +2", "methods_and_checks": ["Plane-wave PAW DFT in VASP 6.6.1, with the potentials In_d, Ga_d_GW, Zn, O and H, at 450 eV, in a periodic amorphous cell of about 72 metal atoms, made self-consistent at the one k-point (¼, ¼, ¼). Each run begins with a rough one in PBEsol, which in a charged cell gives a BRMIX warning, as it starts from neutral atoms. Every run is a single point at a structure that r²SCAN relaxed in our DFT code, in a cell that a learned potential had quenched. A defect's structure is a minimum from a search about one site. It needn't be the lowest there, nor its charge the stable one. The cell has one defect for about 100 O, and a uniform background cancels any charge. Its O are matched to the perfect film's by the least movement, which also names any vacant site, and a distance from the defect is from the nearest of that site and its H. r²SCAN and LAK are meta-GGAs, and HSE06 is a screened hybrid. A shift is a core electron's binding energy, as XPS sees it, less its element's mean in the perfect cell. An initial-state shift has no hole, and is that of the depth of r²SCAN's 1s level, for the metals too. A shift with the hole comes from the cost in total energy of taking an electron from one atom's O 1s, In 3d, Ga 2p or Zn 2p shell and out of the cell, while the valence electrons relax, without spin, and the atoms and the other core electrons are held. That cost less the 1s level's depth is set against its mean over eight O, or two atoms of that metal, drawn at random from the perfect cell, and the difference is added to the initial-state shift. A defect's cell is aligned with the perfect one on the levels of the half of the atoms that lie furthest from the defect. The atoms described are any hydroxyl's O, the nearest metal to any H on metal and, where electrons are trapped, the nearby metal or pair of metals whose spheres gain most s electrons in r²SCAN. Beside an H, those must also match the metals that hold the electrons in our DFT code. If that leaves no O or no metal, the most changed one is added, which is that within 4 Å whose 1s level the defect moves most, up or down. An initial-state shift can have the wrong sign beside a defect: in our first 450 or so defects, r²SCAN's hole added 0.4 to 1.0 eV at a hydroxyl, and took 0.3 to 1.0 eV from a metal with trapped electrons, 0.2 ± 0.1 from a hydride's metal and 0.1 ± 0.2 from an O beside a vacancy. Beside a charged defect that was alone, with no free carriers, the shifts would be roughly 0.2 eV higher for each positive charge and lower for each negative one, which can be 100% of them, and that isn't added. The few drawn atoms leave the zero of the shifts with a hole unsure by about 0.04 eV, or 8% of a shift of 0.5 eV. In five defects' cells, a cutoff of 600 eV or four k-points moved r²SCAN's shifts by at most 0.01 eV, or 2% of their mean size. Between gases, such shifts were within about 5% of those of PySCF with all electrons, though each metal had only two or three gases. No larger cell was tried, and no second code has repeated a film. Against hydroxyls' measured O 1s shifts in eight crystalline hydroxides and oxyhydroxides, r²SCAN's were 14% (0.16 eV) off on average, mostly too small, which passes our bar of 25%. LAK's and HSE06's were 12% off. In amorphous InGaZnO₄, ZnGa₂O₄ and ZnAl₂O₄, seven separations of O 1s from a metal's line, less the same in that metal's own oxide, were 92% (0.23 eV) off in r²SCAN, which misses that bar, though the sources themselves scatter by 0.1 to 0.3 eV. The shifts of metal–metal bonds in GaSe and InSe had the right sign and were 33% too small, but are too few for a test. No shift at a vacancy or a hydride was checked."], "members": [{"member": "cell 1, site 115", "r²SCAN": 1.0}, {"member": "cell 2, site 152", "r²SCAN": 0.0}, {"member": "cell 3, site 153", "r²SCAN": 0.0}, {"member": "cell 4, site 148", "r²SCAN": 1.0}, {"member": "cell 5, site 174", "r²SCAN": 0.0}, {"member": "cell 6, site 162", "r²SCAN": 2.0}, {"member": "cell 7, site 129", "r²SCAN": 2.0}]}, {"quantity": "the In 3d shift of the nearest metal to an H on metal at charge 0, with the hole, in eV", "methods_and_checks": ["Plane-wave PAW DFT in VASP 6.6.1, with the potentials In_d, Ga_d_GW, Zn, O and H, at 450 eV, in a periodic amorphous cell of about 72 metal atoms, made self-consistent at the one k-point (¼, ¼, ¼). Each run begins with a rough one in PBEsol, which in a charged cell gives a BRMIX warning, as it starts from neutral atoms. Every run is a single point at a structure that r²SCAN relaxed in our DFT code, in a cell that a learned potential had quenched. A defect's structure is a minimum from a search about one site. It needn't be the lowest there, nor its charge the stable one. The cell has one defect for about 100 O, and a uniform background cancels any charge. Its O are matched to the perfect film's by the least movement, which also names any vacant site, and a distance from the defect is from the nearest of that site and its H. r²SCAN and LAK are meta-GGAs, and HSE06 is a screened hybrid. A shift is a core electron's binding energy, as XPS sees it, less its element's mean in the perfect cell. An initial-state shift has no hole, and is that of the depth of r²SCAN's 1s level, for the metals too. A shift with the hole comes from the cost in total energy of taking an electron from one atom's O 1s, In 3d, Ga 2p or Zn 2p shell and out of the cell, while the valence electrons relax, without spin, and the atoms and the other core electrons are held. That cost less the 1s level's depth is set against its mean over eight O, or two atoms of that metal, drawn at random from the perfect cell, and the difference is added to the initial-state shift. A defect's cell is aligned with the perfect one on the levels of the half of the atoms that lie furthest from the defect. The atoms described are any hydroxyl's O, the nearest metal to any H on metal and, where electrons are trapped, the nearby metal or pair of metals whose spheres gain most s electrons in r²SCAN. Beside an H, those must also match the metals that hold the electrons in our DFT code. If that leaves no O or no metal, the most changed one is added, which is that within 4 Å whose 1s level the defect moves most, up or down. An initial-state shift can have the wrong sign beside a defect: in our first 450 or so defects, r²SCAN's hole added 0.4 to 1.0 eV at a hydroxyl, and took 0.3 to 1.0 eV from a metal with trapped electrons, 0.2 ± 0.1 from a hydride's metal and 0.1 ± 0.2 from an O beside a vacancy. Beside a charged defect that was alone, with no free carriers, the shifts would be roughly 0.2 eV higher for each positive charge and lower for each negative one, which can be 100% of them, and that isn't added. The few drawn atoms leave the zero of the shifts with a hole unsure by about 0.04 eV, or 8% of a shift of 0.5 eV. In five defects' cells, a cutoff of 600 eV or four k-points moved r²SCAN's shifts by at most 0.01 eV, or 2% of their mean size. Between gases, such shifts were within about 5% of those of PySCF with all electrons, though each metal had only two or three gases. No larger cell was tried, and no second code has repeated a film. Against hydroxyls' measured O 1s shifts in eight crystalline hydroxides and oxyhydroxides, r²SCAN's were 14% (0.16 eV) off on average, mostly too small, which passes our bar of 25%. LAK's and HSE06's were 12% off. In amorphous InGaZnO₄, ZnGa₂O₄ and ZnAl₂O₄, seven separations of O 1s from a metal's line, less the same in that metal's own oxide, were 92% (0.23 eV) off in r²SCAN, which misses that bar, though the sources themselves scatter by 0.1 to 0.3 eV. The shifts of metal–metal bonds in GaSe and InSe had the right sign and were 33% too small, but are too few for a test. No shift at a vacancy or a hydride was checked."], "members": [{"note": "Its form leaves a lasting rearrangement of the film.", "HSE06": 0.36}, {"note": "Its form leaves a lasting rearrangement of the film.", "r²SCAN": 0.55, "LAK": 0.57, "HSE06": 0.57}, {"member": "cell 2, site 152, In 18 (3 O and 2 H)", "note": "Its form relaxes to another structure in HSE06.", "r²SCAN": 0.31}, {"member": "cell 2, site 152, In 3 (5 O and 1 H)", "note": "Its form relaxes to another structure in HSE06.", "r²SCAN": 0.34, "LAK": 0.37}, {"member": "cell 3, site 153, In 26 (5 O and 1 H)", "r²SCAN": -0.3, "LAK": -0.32}, {"member": "cell 3, site 153, In 52 (5 O and 1 H)", "r²SCAN": -0.07, "LAK": -0.11, "HSE06": -0.07}, {"member": "cell 4, site 148, In 36 (5 O and 1 H)", "r²SCAN": 0.13, "LAK": 0.13, "HSE06": 0.13}, {"member": "cell 4, site 148, In 55 (6 O and 1 H)", "r²SCAN": 0.26, "LAK": 0.28, "HSE06": 0.25}, {"member": "cell 5, site 174, In 60 (3 O and 1 H)", "r²SCAN": 0.19, "LAK": 0.17, "HSE06": 0.22}, {"member": "cell 5, site 174, In 67 (5 O and 1 H)", "r²SCAN": 0.07, "LAK": 0.09, "HSE06": 0.05}, {"member": "cell 6, site 162, In 31 (5 O and 1 H)", "LAK": -0.16, "HSE06": -0.16}, {"member": "cell 6, site 162, In 53 (3 O and 2 H)", "r²SCAN": 0.24, "LAK": 0.2, "HSE06": 0.26}, {"member": "cell 7, site 129, In 13 (4 O and 1 H)", "r²SCAN": 0.31, "HSE06": 0.29}, {"member": "cell 7, site 129, In 24 (4 O and 1 H)", "r²SCAN": -0.15, "LAK": -0.16, "HSE06": -0.17}]}, {"quantity": "the In 3d shift of the nearest metal to an H on metal at charge +2, with the hole, in eV", "methods_and_checks": ["Plane-wave PAW DFT in VASP 6.6.1, with the potentials In_d, Ga_d_GW, Zn, O and H, at 450 eV, in a periodic amorphous cell of about 72 metal atoms, made self-consistent at the one k-point (¼, ¼, ¼). Each run begins with a rough one in PBEsol, which in a charged cell gives a BRMIX warning, as it starts from neutral atoms. Every run is a single point at a structure that r²SCAN relaxed in our DFT code, in a cell that a learned potential had quenched. A defect's structure is a minimum from a search about one site. It needn't be the lowest there, nor its charge the stable one. The cell has one defect for about 100 O, and a uniform background cancels any charge. Its O are matched to the perfect film's by the least movement, which also names any vacant site, and a distance from the defect is from the nearest of that site and its H. r²SCAN and LAK are meta-GGAs, and HSE06 is a screened hybrid. A shift is a core electron's binding energy, as XPS sees it, less its element's mean in the perfect cell. An initial-state shift has no hole, and is that of the depth of r²SCAN's 1s level, for the metals too. A shift with the hole comes from the cost in total energy of taking an electron from one atom's O 1s, In 3d, Ga 2p or Zn 2p shell and out of the cell, while the valence electrons relax, without spin, and the atoms and the other core electrons are held. That cost less the 1s level's depth is set against its mean over eight O, or two atoms of that metal, drawn at random from the perfect cell, and the difference is added to the initial-state shift. A defect's cell is aligned with the perfect one on the levels of the half of the atoms that lie furthest from the defect. The atoms described are any hydroxyl's O, the nearest metal to any H on metal and, where electrons are trapped, the nearby metal or pair of metals whose spheres gain most s electrons in r²SCAN. Beside an H, those must also match the metals that hold the electrons in our DFT code. If that leaves no O or no metal, the most changed one is added, which is that within 4 Å whose 1s level the defect moves most, up or down. An initial-state shift can have the wrong sign beside a defect: in our first 450 or so defects, r²SCAN's hole added 0.4 to 1.0 eV at a hydroxyl, and took 0.3 to 1.0 eV from a metal with trapped electrons, 0.2 ± 0.1 from a hydride's metal and 0.1 ± 0.2 from an O beside a vacancy. Beside a charged defect that was alone, with no free carriers, the shifts would be roughly 0.2 eV higher for each positive charge and lower for each negative one, which can be 100% of them, and that isn't added. The few drawn atoms leave the zero of the shifts with a hole unsure by about 0.04 eV, or 8% of a shift of 0.5 eV. In five defects' cells, a cutoff of 600 eV or four k-points moved r²SCAN's shifts by at most 0.01 eV, or 2% of their mean size. Between gases, such shifts were within about 5% of those of PySCF with all electrons, though each metal had only two or three gases. No larger cell was tried, and no second code has repeated a film. Against hydroxyls' measured O 1s shifts in eight crystalline hydroxides and oxyhydroxides, r²SCAN's were 14% (0.16 eV) off on average, mostly too small, which passes our bar of 25%. LAK's and HSE06's were 12% off. In amorphous InGaZnO₄, ZnGa₂O₄ and ZnAl₂O₄, seven separations of O 1s from a metal's line, less the same in that metal's own oxide, were 92% (0.23 eV) off in r²SCAN, which misses that bar, though the sources themselves scatter by 0.1 to 0.3 eV. The shifts of metal–metal bonds in GaSe and InSe had the right sign and were 33% too small, but are too few for a test. No shift at a vacancy or a hydride was checked."], "members": [{"LAK": 0.3}, {"member": "cell 2, site 152, In 42 (4 O and 1 H)", "r²SCAN": 0.45, "LAK": 0.47, "HSE06": 0.51}, {"member": "cell 3, site 153, In 65 (4 O and 1 H)", "r²SCAN": 0.32, "HSE06": 0.31}, {"member": "cell 4, site 148, In 36 (5 O and 1 H)", "r²SCAN": 0.06, "LAK": 0.05, "HSE06": 0.06}, {"member": "cell 5, site 174, In 60 (4 O and 1 H)", "r²SCAN": 0.37, "HSE06": 0.41}, {"member": "cell 6, site 162, In 53 (4 O and 1 H)", "r²SCAN": 0.67, "LAK": 0.67, "HSE06": 0.71}, {"member": "cell 7, site 129, In 11 (5 O and 1 H)", "r²SCAN": 0.29, "LAK": 0.32, "HSE06": 0.27}]}, {"quantity": "the O 1s shift of a hydroxyl's O at charge +2, with the hole, in eV", "methods_and_checks": ["Plane-wave PAW DFT in VASP 6.6.1, with the potentials In_d, Ga_d_GW, Zn, O and H, at 450 eV, in a periodic amorphous cell of about 72 metal atoms, made self-consistent at the one k-point (¼, ¼, ¼). Each run begins with a rough one in PBEsol, which in a charged cell gives a BRMIX warning, as it starts from neutral atoms. Every run is a single point at a structure that r²SCAN relaxed in our DFT code, in a cell that a learned potential had quenched. A defect's structure is a minimum from a search about one site. It needn't be the lowest there, nor its charge the stable one. The cell has one defect for about 100 O, and a uniform background cancels any charge. Its O are matched to the perfect film's by the least movement, which also names any vacant site, and a distance from the defect is from the nearest of that site and its H. r²SCAN and LAK are meta-GGAs, and HSE06 is a screened hybrid. A shift is a core electron's binding energy, as XPS sees it, less its element's mean in the perfect cell. An initial-state shift has no hole, and is that of the depth of r²SCAN's 1s level, for the metals too. A shift with the hole comes from the cost in total energy of taking an electron from one atom's O 1s, In 3d, Ga 2p or Zn 2p shell and out of the cell, while the valence electrons relax, without spin, and the atoms and the other core electrons are held. That cost less the 1s level's depth is set against its mean over eight O, or two atoms of that metal, drawn at random from the perfect cell, and the difference is added to the initial-state shift. A defect's cell is aligned with the perfect one on the levels of the half of the atoms that lie furthest from the defect. The atoms described are any hydroxyl's O, the nearest metal to any H on metal and, where electrons are trapped, the nearby metal or pair of metals whose spheres gain most s electrons in r²SCAN. Beside an H, those must also match the metals that hold the electrons in our DFT code. If that leaves no O or no metal, the most changed one is added, which is that within 4 Å whose 1s level the defect moves most, up or down. An initial-state shift can have the wrong sign beside a defect: in our first 450 or so defects, r²SCAN's hole added 0.4 to 1.0 eV at a hydroxyl, and took 0.3 to 1.0 eV from a metal with trapped electrons, 0.2 ± 0.1 from a hydride's metal and 0.1 ± 0.2 from an O beside a vacancy. Beside a charged defect that was alone, with no free carriers, the shifts would be roughly 0.2 eV higher for each positive charge and lower for each negative one, which can be 100% of them, and that isn't added. The few drawn atoms leave the zero of the shifts with a hole unsure by about 0.04 eV, or 8% of a shift of 0.5 eV. In five defects' cells, a cutoff of 600 eV or four k-points moved r²SCAN's shifts by at most 0.01 eV, or 2% of their mean size. Between gases, such shifts were within about 5% of those of PySCF with all electrons, though each metal had only two or three gases. No larger cell was tried, and no second code has repeated a film. Against hydroxyls' measured O 1s shifts in eight crystalline hydroxides and oxyhydroxides, r²SCAN's were 14% (0.16 eV) off on average, mostly too small, which passes our bar of 25%. LAK's and HSE06's were 12% off. In amorphous InGaZnO₄, ZnGa₂O₄ and ZnAl₂O₄, seven separations of O 1s from a metal's line, less the same in that metal's own oxide, were 92% (0.23 eV) off in r²SCAN, which misses that bar, though the sources themselves scatter by 0.1 to 0.3 eV. The shifts of metal–metal bonds in GaSe and InSe had the right sign and were 33% too small, but are too few for a test. No shift at a vacancy or a hydride was checked."], "members": [{"member": "cell 2, site 152, O 142 (In3)", "r²SCAN": 1.77, "LAK": 1.93, "HSE06": 1.8}, {"member": "cell 3, site 153, O 177 (In3)", "r²SCAN": 1.76, "LAK": 1.93, "HSE06": 1.75}, {"member": "cell 4, site 148, O 150 (In3)", "r²SCAN": 2.33, "LAK": 2.52, "HSE06": 2.36}, {"r²SCAN": 1.57, "LAK": 1.72, "HSE06": 1.57}, {"member": "cell 6, site 162, O 162 (In3)", "r²SCAN": 1.49, "LAK": 1.63, "HSE06": 1.48}, {"member": "cell 7, site 129, O 139 (In3)", "r²SCAN": 2.28, "LAK": 2.46, "HSE06": 2.3}]}, {"quantity": "the O 1s shift of the most changed O within 4 Å at charge 0, with the hole, in eV", "methods_and_checks": ["Plane-wave PAW DFT in VASP 6.6.1, with the potentials In_d, Ga_d_GW, Zn, O and H, at 450 eV, in a periodic amorphous cell of about 72 metal atoms, made self-consistent at the one k-point (¼, ¼, ¼). Each run begins with a rough one in PBEsol, which in a charged cell gives a BRMIX warning, as it starts from neutral atoms. Every run is a single point at a structure that r²SCAN relaxed in our DFT code, in a cell that a learned potential had quenched. A defect's structure is a minimum from a search about one site. It needn't be the lowest there, nor its charge the stable one. The cell has one defect for about 100 O, and a uniform background cancels any charge. Its O are matched to the perfect film's by the least movement, which also names any vacant site, and a distance from the defect is from the nearest of that site and its H. r²SCAN and LAK are meta-GGAs, and HSE06 is a screened hybrid. A shift is a core electron's binding energy, as XPS sees it, less its element's mean in the perfect cell. An initial-state shift has no hole, and is that of the depth of r²SCAN's 1s level, for the metals too. A shift with the hole comes from the cost in total energy of taking an electron from one atom's O 1s, In 3d, Ga 2p or Zn 2p shell and out of the cell, while the valence electrons relax, without spin, and the atoms and the other core electrons are held. That cost less the 1s level's depth is set against its mean over eight O, or two atoms of that metal, drawn at random from the perfect cell, and the difference is added to the initial-state shift. A defect's cell is aligned with the perfect one on the levels of the half of the atoms that lie furthest from the defect. The atoms described are any hydroxyl's O, the nearest metal to any H on metal and, where electrons are trapped, the nearby metal or pair of metals whose spheres gain most s electrons in r²SCAN. Beside an H, those must also match the metals that hold the electrons in our DFT code. If that leaves no O or no metal, the most changed one is added, which is that within 4 Å whose 1s level the defect moves most, up or down. An initial-state shift can have the wrong sign beside a defect: in our first 450 or so defects, r²SCAN's hole added 0.4 to 1.0 eV at a hydroxyl, and took 0.3 to 1.0 eV from a metal with trapped electrons, 0.2 ± 0.1 from a hydride's metal and 0.1 ± 0.2 from an O beside a vacancy. Beside a charged defect that was alone, with no free carriers, the shifts would be roughly 0.2 eV higher for each positive charge and lower for each negative one, which can be 100% of them, and that isn't added. The few drawn atoms leave the zero of the shifts with a hole unsure by about 0.04 eV, or 8% of a shift of 0.5 eV. In five defects' cells, a cutoff of 600 eV or four k-points moved r²SCAN's shifts by at most 0.01 eV, or 2% of their mean size. Between gases, such shifts were within about 5% of those of PySCF with all electrons, though each metal had only two or three gases. No larger cell was tried, and no second code has repeated a film. Against hydroxyls' measured O 1s shifts in eight crystalline hydroxides and oxyhydroxides, r²SCAN's were 14% (0.16 eV) off on average, mostly too small, which passes our bar of 25%. LAK's and HSE06's were 12% off. In amorphous InGaZnO₄, ZnGa₂O₄ and ZnAl₂O₄, seven separations of O 1s from a metal's line, less the same in that metal's own oxide, were 92% (0.23 eV) off in r²SCAN, which misses that bar, though the sources themselves scatter by 0.1 to 0.3 eV. The shifts of metal–metal bonds in GaSe and InSe had the right sign and were 33% too small, but are too few for a test. No shift at a vacancy or a hydride was checked."], "members": [{"note": "Its form leaves a lasting rearrangement of the film.", "r²SCAN": 0.25, "LAK": 0.25, "HSE06": 0.25}, {"member": "cell 2, site 152, O 124 (In3)", "note": "Its form relaxes to another structure in HSE06.", "LAK": -0.34}, {"member": "cell 3, site 153, O 154 (In3)", "r²SCAN": -0.15, "LAK": -0.17, "HSE06": -0.16}, {"r²SCAN": -0.01, "LAK": 0.0, "HSE06": -0.02}, {"member": "cell 5, site 174, O 74 (In3)", "r²SCAN": -0.23, "LAK": -0.22, "HSE06": -0.24}, {"member": "cell 6, site 162, O 157 (In4)", "r²SCAN": 0.22, "LAK": 0.23, "HSE06": 0.22}, {"member": "cell 7, site 129, O 161 (In4)", "r²SCAN": 0.0, "LAK": 0.0, "HSE06": -0.01}]}]}